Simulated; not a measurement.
{"formula": "Li2CeF6", "space_group": "P-31m", "property": "electric field gradients and quadrupole couplings", "method": {"name": "r²SCAN", "program": "dft", "known_error": "In our tests on 74 crystals, 83 quadrupole couplings of various elements lay typically 10% from the measured ones, and within 25% four times in five, though small ones can be far off."}, "notes": ["The gradients are for atoms at rest. Vzz is the tensor's principal value of largest size. A coupling is the size of eQVzz/h, for the isotope's tabulated quadrupole moment Q (Stone, IAEA, INDC(NDS)-0833, 2021).", "Spin–orbit coupling is left out, which can move the gradients at and beside Ce. In our tests it moved some heavy elements' by next to nothing, and Bi's in Bi₂Se₃ by over half.", "The remaining notes are on the crystal's structure and ground state.", "The gap of a halide in r²SCAN is typically 25 to 35% too narrow, by our tests."], "values": {"sites": {"Li": {"Vzz_1e21_V_per_m2": -0.018, "asymmetry": 0.0, "Vzz_axis": "along c", "isotope": "7Li", "quadrupole_coupling_size_MHz": 0.018, "highest_NQR_line_MHz": 0.009}, "Ce": {"Vzz_1e21_V_per_m2": -6.7, "asymmetry": 0.0}, "F": {"Vzz_1e21_V_per_m2": 3.57, "asymmetry": 0.36}}}, "structure": {"cell": {"a": 5.039, "c": 4.873}, "sites": [["Li", "2c", "1/3", "2/3", 0], ["Ce", "1b", 0, 0, 0.5], ["F", "6k", 0.3463, 0, 0.2326]], "relaxed_in": "r²SCAN", "starting_structure": "a calculated one, made by putting other elements into a structure from the Materials Project or the Crystallography Open Database and relaxing it with the learned potential PET-OMat"}, "ground_state": {"method": "r²SCAN", "program": "dft", "energy_above_hull_meV_per_atom": 3, "magnetic_order": "none"}, "run_times": {"this_property": ["r²SCAN single point with electric field gradients (9 atoms, 8×8×8 k-mesh): 8 s on 4 vCPUs (AMD EPYC)."]}}